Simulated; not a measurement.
{"formula": "Ni2RhIr2", "space_group": "P-3m1", "property": "magnetocrystalline anisotropy and orbital moments", "method": {"name": "r²SCAN with spin–orbit coupling, in the projected form, by second variation, summed by tetrahedra", "program": "dft", "known_error": "On 20 ferromagnetic metals in our tests, given their measured structures and orders, it had the measured easy direction for 16 and the anisotropy constant within a factor of two for 10, but another order can reverse its sign. r²SCAN has no unique form for spins that can tilt. On 60 random magnets with small cells, in the DFT code but with smearing, older PAW data and coarser k-meshes, the spin–orbit part in its multicollinear form, which we trust less, differed from the projected form's by a median of 21%, and had the other sign for 6. In the projected form, second variation came within 10% of self-consistent runs for 56 of the 58 of those that had both."}, "notes": ["The anisotropy field is 2K/M, the magnetic hardness is √(K/μ₀M²), and the bound on the energy product is for a coercivity as large as that field.", "With so heavy an element, second variation can be a third off a self-consistent result.", "The anisotropy is for 0 K, and includes the dipolar energy. We haven't tested the orbital moments against measurements.", "The remaining notes are on the crystal's structure and ground state.", "r²SCAN can give a metal moments that are too large, or that the real one lacks, and can choose the wrong order."], "structure": {"cell": {"a": 2.667, "c": 10.498}, "sites": [["Ni", "2d", "1/3", "2/3", 0.4076], ["Rh", "1a", 0, 0, 0], ["Ir", "2d", "1/3", "2/3", 0.787]], "relaxed_in": "r²SCAN", "starting_structure": "a calculated one from the Alexandria database"}, "values": {"anisotropy_constant_MJ_per_m3": 7.73, "anisotropy_energy_meV_per_magnetic_atom": 1.6, "easy_axis": "c", "direction_is_clear_of_the_k_point_error": true, "anisotropy_field_T": 71, "magnetic_hardness_parameter": 11.47, "bound_on_the_energy_product_kJ_per_m3": 15, "spin_magnetisation_T": 0.27, "orbital_moments_μB": {"spins along c": {"Ni": 0.057, "Rh": 0.013, "Ir": -0.01}, "spins along a": {"Ni": 0.033, "Rh": 0.002, "Ir": 0.0}}}, "ground_state": {"method": "r²SCAN", "program": "dft", "energy_above_hull_meV_per_atom": 76, "magnetic_order": "ferromagnetic"}, "notes_on_the_results": {"notes": ["Spin–orbit coupling is added to the collinear state by second variation. In r²SCAN the spin moments within atomic spheres are Ni 0.84, Rh −0.25, Ir 0.09 μB.", "The easy axis is c. Spins at right angles to it, along a, cost 1.56 meV per magnetic atom more, so K = 7.73 MJ/m³, to within about 0.32 from the k-points and how they are summed.", "In meV per magnetic atom, the energy along a less that along c is made of +1.44 from spin–orbit coupling in second variation with smearing, +0.13 from removing the smearing and −0.01 from the dipolar fields between the atoms (without a sample's shape). Half the change in each element's spin–orbit energy is Ni +0.07, Rh −0.08, Ir +1.43. That splits what two elements cause together equally between them, and would add up to the first part if second order were exact.", "Orbital moments are means over a site's atoms, projected on orthogonalised (Löwdin) atomic orbitals, in second variation, and positive where parallel to the atom's spin.", "The dipolar part is summed over the spin density of the run without spin–orbit coupling. It leaves out each atom's field on itself, taking an atom to be all the points that lie nearest to it.", "In its projected form, r²SCAN sees the spin density only along the direction that is being tested, so a tilt of the spins away from that direction has no exchange field.", "The finest k-mesh has 21,168 points. The directions' energies are summed on it by tetrahedra, which have no smearing but converge more slowly with the k-mesh. The density, the spin and orbital moments and the elements' shares have a Gaussian smearing of 0.1 eV. The PAW data and the cutoff, of 627 eV, are the defaults of the DFT code."]}, "run_times": {"this_property": ["r²SCAN single point (5 atoms, 784 k-points, spin-polarised): 52 s on 4 vCPUs (Intel Xeon).", "NumPy and SciPy, dipolar sum over the spin density: 6 s on 4 vCPUs (Intel Xeon).", "r²SCAN single point with force-theorem magnetic anisotropy, continued from the converged state, 2 runs (5 atoms, 784 k-points, spin-polarised): 5.4 min (6,272-point k-mesh for the non-self-consistent bands) and 13 min (21,168-point k-mesh for the non-self-consistent bands) on 4 vCPUs (Intel Xeon).", "Together these used 78 vCPU-minutes."]}}